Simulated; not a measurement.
{"formula": "NbPd2Au", "space_group": "Pm", "property": "Mössbauer parameters", "of": {"nucleus": "197Au"}, "method": {"name": "r²SCAN", "program": "dft", "known_error": "Those of linear gold(I) were 11 to 38% too small, and those of square-planar gold(III) up to 1.9 mm/s off, most of all where the measured one is near zero."}, "notes": ["Spin–orbit coupling is left out, which can move the gradients at and beside Au. In our tests it moved some heavy elements' by next to nothing, and Bi's in Bi₂Se₃ by over half.", "The line was fitted to shifts from −1.47 to +2.45 mm/s, so one outside that range may be further off."], "structure": {"cell": {"a": 4.902, "b": 4.706, "c": 5.527, "beta": 90.05}, "sites": [["Nb", "1a", 0, 0, 0], ["Nb", "1b", 0.3118, 0.5, 0.5141], ["Pd", "1a", 0.0085, 0, 0.511], ["Pd", "1a", 0.501, 0, 0.76], ["Pd", "1b", 0.8229, 0.5, 0.7569], ["Pd", "1b", 0.8266, 0.5, 0.259], ["Au", "1a", 0.5044, 0, 0.2668], ["Au", "1b", 0.3174, 0.5, 0.0091]], "relaxed_in": "r²SCAN", "starting_structure": "a calculated one from the Alexandria database"}, "values": {"sites": {"Au1": {"isomer_shift_mm_per_s": null, "quadrupole_splitting_mm_per_s": 0.41, "Vzz_1e21_V_per_m2": 3.69, "asymmetry": 0.56, "Vzz_axis": "along b"}, "Au2": {"isomer_shift_mm_per_s": null, "quadrupole_splitting_mm_per_s": -1.13, "Vzz_1e21_V_per_m2": -9.95, "asymmetry": 0.67, "Vzz_axis": "along a"}}}, "ground_state": {"method": "r²SCAN", "program": "dft", "energy_above_hull_meV_per_atom": 25, "magnetic_order": "none"}, "notes_on_the_results": {"notes": ["The parameters are for atoms at rest. Velocities are for the γ ray of 77.3 keV. The splitting has the sign of eQVzz, for the ground level's tabulated quadrupole moment Q of +547 mb (Stone, IAEA, INDC(NDS)-0833, 2021). A site's number counts its element's sites in the structure's order.", "At Au1 the isomer shift comes out as +3.20 mm/s.", "At Au2 the isomer shift comes out as +3.83 mm/s.", "By Löwdin's projections in the DFT code, Au1's d orbitals hold 9.56 electrons, and dxy + dx²−y² − (dxz + dyz)/2 − dz² is −0.02, with z along the axis of Vzz; Au2's d orbitals hold 9.55 electrons, and dxy + dx²−y² − (dxz + dyz)/2 − dz² is −0.04, with z along the axis of Vzz. These counts move charge from anions to cations, so they compare only between sites with like neighbours, and to about 0.03 electron. A positive imbalance makes Vzz more positive, but uneven p orbitals, which aren't counted, often outweigh it.", "The isomer shift is against a source in Pt, from the density at the nucleus by a straight line that is fitted to the measured shifts of 12 sites. It misses those by nearly a fifth of their range, so the shift isn't given as a value."]}, "run_times": {"this_property": ["r²SCAN single point with electric field gradients (8 atoms, 3,120 k-points): 1.8 min on 16 vCPUs (Intel Xeon).", "r²SCAN single point with electric field gradients on a coarser k-mesh as a check (8 atoms, 1,440 k-points): 3.9 min on 4 vCPUs (Intel Xeon).", "r²SCAN single point (8 atoms, 672 k-points): 34 s on 16 vCPUs (Intel Xeon).", "Together these used 53 vCPU-minutes."]}}